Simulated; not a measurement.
{"formula": "TmPO4", "space_group": "I4_1/amd", "property": "Bader charges", "method": {"name": "r²SCAN, with Bader's analysis of the density", "program": "our DFT code", "known_error": "In our tests on ten compounds of lanthanides with 4f in the core, our DFT code's charge on the lanthanide was 0.03 to 0.08 e higher than VASP's, and no other element's differed by more."}, "notes": ["A Bader charge is not an oxidation state: in a salt it's usually smaller, and in an alloy it also counts how the atoms share the space.", "Our own script averages the atoms' charges, and gives any maximum of the density on a bond between two like atoms of a non-metal or metalloid to those atoms.", "The remaining notes are on the crystal's structure and ground state.", "Tm is calculated as trivalent, with its 4f electrons held in the core, so their moment and levels are left out. Its PAW file is pslibrary's, regenerated with an added f projector that was set by agreement with VASP.", "The gap in r²SCAN is usually too narrow, but the 4f levels that are left out, above all Pr's and Tb's, can really lie inside a wide gap, and make the real one narrower still."], "caution": "The crystal's structure or ground state is in some doubt; see the notes after the results.", "structure": {"origin_choice": 2, "cell": {"a": 6.803, "c": 5.947}, "sites": [["Tm", "4a", 0, 0.75, 0.125], ["P", "4b", 0, 0.25, 0.375], ["O", "16h", 0, 0.0735, 0.2129]], "relaxed_in": "r²SCAN", "starting_structure": "a measured one from the Crystallography Open Database"}, "values": {"mean_charges_e": {"Tm": 2.31, "P": 3.89, "O": -1.55}, "mean_basin_volumes_Å3": {"Tm": 11.5, "P": 2.7, "O": 13.7}}, "ground_state": {"method": "r²SCAN", "program": "our DFT code", "energy_above_hull_meV_per_atom": 0, "magnetic_order_without_4f_moments": "none"}, "notes_on_the_results": {"notes": ["The remaining notes are on the crystal's structure and ground state.", "Learned potentials relaxed some other structures of this formula and put them higher, and DFT didn't calculate them, so one may still be lower."]}, "run_times": {"this_property": ["Our DFT code, r²SCAN single point with Bader charges (12 atoms, 256 k-points): 13 s on 4 vCPUs (AMD EPYC)."]}}